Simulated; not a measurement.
{"formula": "Pd3Zn", "space_group": "I4/mmm", "property": "relaxed structure and formation energy", "method": {"name": "r²SCAN", "program": "dft", "known_error": "On alloys and other crystals with few anions or none in our tests, it missed measured formation enthalpies by 0.05 eV per atom and volumes by 1.5% on average. Its competing phases and elements may have used any of our builds. Put on one zero, their energies agreed within 0.13 meV per atom in nine of ten, but about one magnetic run in fifty ended in another state."}, "notes": ["A learned potential took the relaxation's first steps, and DFT finished it. No distortion of lower symmetry was looked for, except any that an order of spins or orbitals brings, so the crystal may be unstable against one.", "The hull is built from a list of measured and predicted phases of these elements, in the same method. Most of those were relaxed by a learned potential and then loosely by DFT, which in a few left the potential's cell as it was.", "In our tests the cohesive energies of 22 transition metals missed by 0.4 eV per atom on average, and a compound carries its elements' errors in proportion.", "The states at the Fermi level are averaged over about 0.1 eV.", "A label such as Pd1 counts that element's sites, in the structure's order.", "The formation energy is relative to fcc Pd (ferromagnetic in r²SCAN, unlike the real metal; the moments lower that metal by about 10 meV per Pd atom) and hcp Zn."], "caution": "Some of these results are doubtful; see the notes after them.", "values": {"formation_energy_eV_per_atom": -0.337, "energy_above_hull_meV_per_atom": 25, "cohesive_energy_eV_per_atom": 3.78, "band_gap_eV": 0.0, "states_at_fermi_level_per_eV_per_atom": 0.93, "unenhanced_sommerfeld_coefficient_mJ_per_K2_per_mol_of_atoms": 2.18, "density_g_per_cm3": 11.01, "volume_Å3_per_atom": 14.51, "magnetic_order": "ferromagnetic", "kind_of_order_is_decided_in_this_method": false, "net_moment_μB_per_formula_unit": 0.27, "dimensions_of_bonding": 3, "is_polar": false, "nearest_neighbours_Å": {"Pd–Pd": 2.73, "Pd–Zn": 2.73}, "neighbours": {"Pd1": "4 Zn at 2.73 Å and 8 Pd (4 at 2.73 and 4 at 2.75 Å) [cuboctahedron]", "Pd2": "8 Pd at 2.73 Å and 4 Zn at 2.76 Å [cuboctahedron]", "Pd3": "4 Zn at 2.73 Å and 8 Pd (4 at 2.73 and 4 at 2.75 Å) [cuboctahedron]", "Zn": "12 Pd (8 at 2.73 and 4 at 2.76 Å) [cuboctahedron]"}, "shortest_distances_of_other_pairs_Å": {"Zn–Zn": 3.85}, "lowest_mixture_of_other_formulas": [{"formula": "Pd2Zn", "space_group": "Pnma", "share_of_atoms": 0.625, "formation_energy_eV_per_atom": -0.48, "structure_is_from": "the Materials Project"}, {"formula": "Pd8Zn", "space_group": "I4/mmm", "share_of_atoms": 0.375, "formation_energy_eV_per_atom": -0.166, "structure_is_from": "OQMD"}], "energy_above_that_mixture_meV_per_atom": 25}, "structure": {"cell": {"a": 3.861, "c": 15.572}, "sites": [["Pd", "4c", 0, 0.5, 0], ["Pd", "4d", 0, 0.5, 0.25], ["Pd", "4e", 0, 0, 0.1257], ["Zn", "4e", 0, 0, 0.3765]], "relaxed_in": "r²SCAN", "before_relaxation": {"source": "a calculated one from the Alexandria database", "space_group": "I4/mmm", "cell": {"a": 3.914, "c": 15.643}, "sites": [["Pd", "4c", 0, 0.5, 0], ["Pd", "4d", 0, 0.5, 0.25], ["Pd", "4e", 0, 0, 0.1256], ["Zn", "4e", 0, 0, 0.3764]]}}, "notes_on_the_results": {"notes": ["The relaxed crystal is itself among the listed phases, one built by analogy with a form of MgPd₃.", "The magnetic order is undecided, since the lowest states are too close to rank with confidence. DFT often gives a metal weak moments that the real one lacks, so this one's may not be real."]}, "run_times": {"relaxation_and_ground_state": ["The learned potential PET-MAD, first guess at the structure, which DFT may not use (8 atoms): 19 s on 4 vCPUs (AMD EPYC).", "r²SCAN single point, 10 runs (8 atoms): from 10 s (400 k-points, light settings) to 86 s (400 k-points, spin-polarised, light settings) on 4 vCPUs (Intel Xeon), summing to 4.7 min.", "r²SCAN relaxation (8 atoms, 400 k-points, spin-polarised, 5 steps): 22 s on 16 vCPUs (Intel Xeon).", "r²SCAN single point with band energies (8 atoms, 800 k-points, bands at 172 k-points, spin-polarised): 14 s on 16 vCPUs (AMD EPYC).", "Together these used 30 vCPU-minutes."]}}